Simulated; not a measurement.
{"formula": "Y2CuAg3", "space_group": "P4mm", "property": "optical response and colour of a metal", "method": {"name": "r²SCAN", "program": "dft", "known_error": "In our tests on 21 metals, its reflectance near 633 nm missed the measured one by 4 percentage points in the median, but by 19 to 28 in copper, TiN and AuAl₂, and in an earlier test by 38 in VN."}, "notes": ["The spectrum is that of independent particles, without local fields or spin–orbit coupling. The free electrons' damping isn't calculated, but taken as 0.1 eV. The transitions between bands are smeared by 0.1 eV, and their lifetimes, which would smooth peaks and dips, are left out.", "A reflectance is a flat surface's at normal incidence, and the colour is that of its mirror reflection in daylight. They and ε are means over polarisations. The film is free-standing and has that mean ε, and the sunlight is AM1.5G. The sphere is far smaller than the wavelength, and a value for a range is a mean over photon energy. The dip is the lowest clear local minimum from 390 to 750 nm, and its place is only rough.", "r²SCAN puts the filled d bands of Ag too high, so any transitions from them begin too low, in a true metal by some tenths of an eV.", "The lowest plasmon is taken as the first energy at which ε₁ rises through zero with an ε₂ under 2, or under 5 if that zero is sharp. The strongest peak of energy loss can lie far higher. Over 8 eV ε₁ often grazes zero, so the plasmon can be many eV wide, and another zero could have counted. Its energy hasn't been tested against measurement."], "values": {"unscreened_plasma_energy_of_free_electrons_eV": 4.26, "least_unscreened_plasma_energy_over_polarisations_eV": 3.64, "polarisation_of_plasmon_and_onset": "across c", "lowest_plasmon_eV": 10.5, "interband_onset_eV": null, "reflectance_percent": {"450 nm": 51, "550 nm": 50, "633 nm": 49, "650 nm": 48}, "permittivity_at_633_nm": {"ε1": 3.0, "ε2": 17}, "dip_in_reflectance": {"wavelength_nm": 720, "reflectance_percent": 46}, "interband_ε2": {"0.5 eV": 15, "0.75 eV": 10, "1 eV": 13, "1.25 eV": 19, "1.5 eV": 18, "2 eV": 17, "3 eV": 8.4, "5 eV": 5.8}, "colour_CIELAB": {"L*": 76, "a*": -2, "b*": -1, "C*": 2}, "sunlight_absorbed_by_an_opaque_piece_percent": 48, "daylight_through_a_10_nm_film_percent": 26, "width_of_hyperbolic_range_eV": 0.0, "absorption_of_a_small_sphere_in_water_um2_per_um3": {"400 to 700 nm": 19, "700 to 1350 nm": 7.3}, "mean_interband_ε2_from_800_to_2500_nm": 15}, "structure": {"cell": {"a": 3.652, "c": 9.149}, "sites": [["Y", "1a", 0, 0, 0], ["Y", "1b", 0.5, 0.5, 0.485], ["Cu", "1a", 0, 0, 0.3247], ["Ag", "1a", 0, 0, 0.663], ["Ag", "1b", 0.5, 0.5, 0.1714], ["Ag", "1b", 0.5, 0.5, 0.8208]], "relaxed_in": "r²SCAN", "starting_structure": "a calculated one from the Open Quantum Materials Database"}, "ground_state": {"method": "r²SCAN", "program": "dft", "energy_above_hull_meV_per_atom": 44, "magnetic_order": "none"}, "notes_on_the_results": {"notes": ["The free electrons' plasma energy is 4.26 eV (4.5 across c and 3.6 along c). The plasmon is given for light polarised across c, where the crystal conducts best. That polarisation's ε₁ first rises through zero at 1.04 eV, but with an ε₂ of 15 that is too damped to count as a plasmon. The lowest zero that is sharp, or has little loss, is the plasmon at 10.50 eV. By axis, the lowest plasmons are: none under 8 eV (a zero at 1.04 eV is too damped) across c and 6.35 eV (a zero at 0.88 eV is too damped) along c.", "Up to 8 eV, the mean ε₂ of the transitions between bands has local peaks of 22 at 1.4 eV, 9.8 at 4.0 eV and 5.0 at 6.7 eV. For light polarised across c, the ε₂ of the transitions between bands is already over 1 at 0.3 eV, the lowest energy that is looked at, so no onset is given. A clear window, in which it stays under 1 just above the plasmon, is looked for only where the plasmon lies under 5 eV.", "At 633 nm, depending on the polarisation, it reflects 50% across c and 47% along c, a contrast of 2 points by the unrounded values.", "The absorption of a small sphere of it in water has no strong, clear peak between 0.5 and 5 eV, but rises to 87 μm² per μm³ by 5 eV. The sphere's plasmon needs ε₁ near −3.5 and a small ε₂.", "From 3.89 eV to 4.45 eV, ε₁ is negative for one polarisation and positive for another, and that is the widest of several such stretches. But to count as hyperbolic it has to be larger in size than ε₂ in both, and no such range is 0.05 eV wide. Within that stretch it comes nearest at 4.11 eV, where ε is −1.3 + 10i across c and 1.2 + 9.4i along c."]}, "run_times": {"this_property": ["r²SCAN single point with independent-particle optics (6 atoms, 486 k-points, 96 bands, k·p interpolation between the k-points): 59 s on 4 vCPUs (AMD EPYC)."]}}